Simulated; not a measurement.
{"formula": "CaNiCN", "space_group": "P4/nmm", "property": "relaxed structure and formation energy", "method": {"name": "r²SCAN", "program": "dft", "known_error": "On compounds other than oxides and halides in our tests, it missed measured formation enthalpies by 0.06 eV per atom and volumes by 1.6% on average. Its competing phases and elements may have used any of our builds. Put on one zero, their energies agreed within 0.13 meV per atom in nine of ten, but about one magnetic run in fifty ended in another state."}, "notes": ["A learned potential took the relaxation's first steps, and DFT finished it. No distortion of lower symmetry was looked for, except any that an order of spins or orbitals brings, so the crystal may be unstable against one.", "The hull is built from a list of measured and predicted phases of these elements, in the same method. Most of those were relaxed by a learned potential and then loosely by DFT, which in a few left the potential's cell as it was.", "In our tests the cohesive energies of 22 transition metals missed by 0.4 eV per atom on average, and a compound carries its elements' errors in proportion.", "The states at the Fermi level are averaged over about 0.1 eV.", "Our list of phases has no other structure of this formula, so none was compared."], "structure": {"origin_choice": 2, "cell": {"a": 3.443, "c": 7.416}, "sites": [["Ca", "2c", 0.25, 0.25, 0.3358], ["Ni", "2a", 0.75, 0.25, 0], ["C", "2c", 0.25, 0.25, 0.8399], ["N", "2c", 0.25, 0.25, 0.6613]], "relaxed_in": "r²SCAN", "before_relaxation": {"source": "a calculated one from the Alexandria database", "space_group": "P4/nmm", "origin_choice": 2, "cell": {"a": 3.477, "c": 7.423}, "sites": [["Ca", "2c", 0.25, 0.25, 0.3358], ["Ni", "2a", 0.75, 0.25, 0], ["C", "2c", 0.25, 0.25, 0.841], ["N", "2c", 0.25, 0.25, 0.6616]]}}, "values": {"formation_energy_eV_per_atom": -0.578, "energy_above_hull_meV_per_atom": 45, "cohesive_energy_eV_per_atom": 5.36, "band_gap_eV": 0.0, "states_at_fermi_level_per_eV_per_atom": 0.3, "unenhanced_sommerfeld_coefficient_mJ_per_K2_per_mol_of_atoms": 0.72, "density_g_per_cm3": 4.71, "volume_Å3_per_atom": 10.99, "magnetic_order": "none", "dimensions_of_bonding": 3, "is_polar": false, "nearest_neighbours_Å": {"C–N": 1.32, "Ni–C": 2.09, "Ca–N": 2.41}, "neighbours": {"Ca": "5 N (1 at 2.41 and 4 at 2.43 Å) and 4 C at 2.76 Å", "Ni": "4 C at 2.09 Å and 4 Ni at 2.43 Å [NiC₄ tetrahedron]", "C": "1 N at 1.32 Å, 4 Ni at 2.09 Å and 4 Ca at 2.76 Å", "N": "1 C at 1.32 Å and 5 Ca (1 at 2.41 and 4 at 2.43 Å)"}, "shortest_distances_of_other_pairs_Å": {"Ca–Ni": 3.03, "Ca–Ca": 3.44}, "lowest_mixture_of_other_formulas": [{"formula": "CaCN2", "space_group": "R-3m", "share_of_atoms": 0.333, "formation_energy_eV_per_atom": -1.025, "structure_is_from": "the Materials Project"}, {"formula": "CaNiC2", "space_group": "Cc", "share_of_atoms": 0.333, "formation_energy_eV_per_atom": -0.273, "structure_is_from": "our own calculations"}, {"formula": "CaNiN", "space_group": "P4_2/mmc", "share_of_atoms": 0.25, "formation_energy_eV_per_atom": -0.76, "structure_is_from": "the Materials Project"}, {"formula": "Ni", "share_of_atoms": 0.083}], "energy_above_that_mixture_meV_per_atom": 45}, "notes_on_the_results": {"notes": ["Through its 5 N, Ca shares edges with 8 Ca, and corners with 4 Ca (Ca–N–Ca 179°). That count leaves out Ni and C.", "The formation energy is relative to fcc Ca, ferromagnetic fcc Ni, graphite and N₂ molecules.", "No lower state came from starting with parallel or opposed spins."]}, "run_times": {"relaxation_and_ground_state": ["The learned potential PET-OMat, first guess at the structure, which DFT may not use (8 atoms): 8 s on 4 vCPUs (Intel Xeon).", "r²SCAN single point, 11 runs: from 6 s (8 atoms, 100 k-points, spin-polarised) to 16 s (16 atoms, 196 k-points, spin-polarised, light settings) on 4 vCPUs, summing to 1.7 min.", "r²SCAN single point, 2 runs (16 atoms, spin-polarised, light settings): 6 s (192 k-points) and 14 s (250 k-points) on 16 vCPUs (AMD EPYC).", "r²SCAN relaxation (8 atoms, 432 k-points, 6 steps): 16 s on 4 vCPUs (AMD EPYC).", "r²SCAN relaxation (8 atoms, 968 k-points, 4 steps): 8 s on 16 vCPUs (AMD EPYC).", "r²SCAN single point with band energies (8 atoms, 486 k-points, bands at 228 k-points): 15 s on 4 vCPUs (AMD EPYC).", "Together these used 17 vCPU-minutes."]}}